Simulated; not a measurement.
{"formula": "SrPd4Te2", "space_group": "P4_2/mnm", "property": "plasma frequency and Fermi velocity", "method": {"name": "r²SCAN", "program": "The DFT code and BoltzTraP2 26.3.1", "known_error": "In our tests on 28 metals, its plasma frequencies missed the measured ones by 13% in the median and were mostly too high, most of all in the magnets Fe and FeSn, at 1.7 and 2.6 times the measured."}, "notes": ["BoltzTraP2 interpolated the bands from 200 irreducible k-points. The sums over the Fermi surface are at 300 K, without spin–orbit coupling. The plasma frequency is Drude's, unscreened. All electrons are taken to have one mean free path λ, which isn't calculated. Correlations that make electrons heavier are left out."], "structure": {"cell": {"a": 8.106, "c": 4.367}, "sites": [["Sr", "2a", 0, 0, 0], ["Pd", "8i", 0.1415, 0.6012, 0], ["Te", "4f", 0.2808, 0.2808, 0]], "relaxed_in": "r²SCAN", "starting_structure": "a calculated one from the Alexandria database"}, "values": {"plasma_frequency_eV": 3.06, "rms_fermi_velocity_1e5_m_per_s": 4.0, "resistivity_times_mean_free_path_1e-16_ohm_m2": 22.7, "lowest_plasma_frequency_eV": 1.82, "highest_plasma_frequency_eV": 4.64, "resistivity_times_mean_free_path_along_best_axis_1e-16_ohm_m2": 10.2, "resistivity_times_mean_free_path_along_worst_axis_1e-16_ohm_m2": 58.6}, "ground_state": {"method": "r²SCAN", "program": "dft", "energy_above_hull_meV_per_atom": 47, "magnetic_order": "none"}, "notes_on_the_results": {"notes": ["The plasma frequency is 1.82 eV in the ab plane and 4.64 along c, with a root mean square of 3.06. On their own k-mesh, these sums have 0.46 states per eV and atom at the Fermi level.", "The resistivity times λ is 58.6 × 10⁻¹⁶ Ω m² in the ab plane and 10.2 along c, with a harmonic mean of 22.7."]}, "run_times": {"this_property": ["r²SCAN single point with band energies, 5 runs (14 atoms, 160 k-points): from 13 s (bands at 200 k-points) to 39 s (bands at 320 k-points) on 16 vCPUs, summing to 2.0 min.", "BoltzTraP2, band interpolation and Boltzmann transport, 3 runs (14 atoms): from 4 s (6 bands, 40 irreducible k-points) to 4 s (7 bands, 200 irreducible k-points) on 4 vCPUs (AMD EPYC), summing to 12 s.", "Together these used 34 vCPU-minutes."]}}